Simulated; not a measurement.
{"formula": "K2ReBr5Cl", "space_group": "I4mm", "property": "refractive index and optical absorption", "method": {"name": "r²SCAN+rVV10 by independent particles, moved to HSE06's gap, without excitons, local fields, phonons or spin–orbit coupling", "program": "dft", "known_error": "We have no test on magnets, and in our tests on 54 other crystals with direct gaps over 1.2 eV, it missed the refractive index measured below the gap by 3% on average."}, "notes": ["In a magnet one shift for all transitions is crude, and those within an ion's own shell, which colour many such crystals, are missing. If p, d or f levels of Re form a band edge, spin–orbit coupling mixes them, which can brighten a weak or forbidden transition, though not one that parity forbids.", "Spin–orbit coupling, which is left out, may change the gap and this spectrum.", "The onsets share the error of HSE06's gap. In our one test on a magnet of a 4d or 5d metal HSE06's gap was about 2 eV wider than the measured one, and in 44 magnetic insulators of 3d metals it missed by 0.7 eV on average.", "The remaining notes are on the crystal's structure and ground state.", "Without a U, the gap in r²SCAN+rVV10 of a compound with moments on an open d shell can be several times too narrow.", "With spin–orbit coupling a gap in r²SCAN+rVV10 is usually too narrow, so it needn't be nearer the real one than the gap without.", "The magnetic orders were compared without spin–orbit coupling, which is strong on Re, and can change which is lowest.", "r²SCAN+rVV10 can choose the wrong magnetic order, or give one to a crystal that really has none."], "caution": "Some of these results are doubtful; see the notes after them.", "structure": {"cell": {"a": 7.276, "c": 10.074}, "sites": [["K", "4b", 0, 0.5, 0], ["Re", "2a", 0, 0, 0.2484], ["Br", "2a", 0, 0, 0.4968], ["Br", "8c", 0.2443, 0.2443, 0.2499], ["Cl", "2a", 0, 0, 0.0139]], "relaxed_in": "r²SCAN+rVV10", "starting_structure": "a calculated one from the Alexandria database"}, "values": {"refractive_index_at_long_wavelengths": 1.97, "electronic_permittivity": 3.87, "refractive_index_at_589_nm": 2.06, "refractive_index_at_589_nm_by_polarisation": {"across c": 2.08, "along c": 2.03}, "birefringence_at_long_wavelengths": 0.045, "birefringence_at_589_nm": 0.064, "abbe_number": 11, "onset_of_direct_absorption_at_1_per_μm_eV": 3.08, "onset_above_band_gap_eV": 0.52, "onset_of_direct_absorption_at_10_per_μm_eV": 3.14, "direct_absorption_at_589_nm_per_μm": 0, "efficiency_of_an_ideal_solar_cell_0.5_μm_thick_by_direct_absorption_percent": 2.9}, "ground_state": {"method": "r²SCAN+rVV10", "program": "dft", "energy_above_hull_meV_per_atom": 6, "magnetic_order": "antiferromagnetic"}, "notes_on_the_results": {"notes": ["Every transition is moved up by 1.01 eV, which makes the least direct gap 2.82 eV, as in HSE06. The band gap in HSE06 is 2.57 eV, and without phonons nothing is absorbed between the two.", "The transition across r²SCAN+rVV10's least direct gap is forbidden or nearly so: its Kane energy 2|p|²/m is under 0.01 eV. The first transition at that point whose mean Kane energy is 1 eV or more lies 2.73 eV higher.", "The polarisations' onsets lie close together: their spread, from where one reaches 1 per μm to where all do, is 0.01 eV.", "Up to 10 eV, the mean ε₂, smoothed by 0.1 eV, has 7 peaks, of which the lowest in energy and the most prominent are 2.3 at 3.2 eV, 3.1 at 4.1 eV, 3.2 at 6.1 eV and 2.9 at 7.2 eV.", "Sunlight (AM1.5G) offers 5.4 mA/cm² above the band gap of 2.57 eV, of which a film 500 nm thick on a mirror, with no reflection at its front, absorbs 1.4 by direct transitions. With only the radiative loss of a perfect absorber with that gap, a film's efficiency would be 2.9%.", "The order of its spins splits polarisations that the given structure makes alike, so the spread of the onsets is unsure, and the birefringence may owe something to that order."]}, "run_times": {"this_property": ["HSE06 single point with band energies (18 atoms, 16 k-points, bands at 3 k-points, spin-polarised): 43 s on 16 vCPUs (Intel Xeon).", "r²SCAN+rVV10 single point with independent-particle optics (18 atoms, 72 k-points, 36-point k-mesh for the optics, 179 bands, k·p interpolation between the k-points, spin-polarised): 60 s on 16 vCPUs (AMD EPYC).", "r²SCAN+rVV10 single point with independent-particle optics (18 atoms, 72 k-points, 1 k-point for the optics, 44 empty bands, spin-polarised): 39 s on 16 vCPUs (AMD EPYC).", "Together these used 38 vCPU-minutes."]}}